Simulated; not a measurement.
{"formula": "La2RhGa2", "space_group": "C2/m", "property": "relaxed structure and formation energy", "method": {"name": "r²SCAN", "program": "dft", "known_error": "On alloys and other crystals with few anions or none in our tests, it missed measured formation enthalpies by 0.05 eV per atom and volumes by 1.5% on average. Its competing phases and elements may have used any of our builds. Put on one zero, their energies agreed within 0.13 meV per atom in nine of ten, but about one magnetic run in fifty ended in another state."}, "notes": ["A learned potential took the relaxation's first steps, and DFT finished it. No distortion of lower symmetry was looked for, except any that an order of spins or orbitals brings, so the crystal may be unstable against one.", "The hull is built from a list of measured and predicted phases of these elements, in the same method. Most of those were relaxed by a learned potential and then loosely by DFT, which in a few left the potential's cell as it was.", "In our tests the cohesive energies of 22 transition metals missed by 0.4 eV per atom on average, and a compound carries its elements' errors in proportion.", "The states at the Fermi level are averaged over about 0.1 eV.", "A label such as La1 counts that element's sites, in the structure's order.", "The formation energy is relative to double hcp La, fcc Rh and α-Ga.", "Our list of phases has no other structure of this formula, so none was compared."], "structure": {"cell": {"a": 11.833, "b": 3.933, "c": 12.041, "beta": 117.91}, "sites": [["La", "4i", 0.0941, 0, 0.3816], ["La", "4i", 0.2789, 0, 0.8563], ["Rh", "4i", 0.4326, 0, 0.1991], ["Ga", "4i", 0.0305, 0, 0.9143], ["Ga", "4i", 0.3811, 0, 0.3903]], "relaxed_in": "r²SCAN", "before_relaxation": {"source": "a calculated one from the Alexandria database", "space_group": "C2/m", "cell": {"a": 11.83, "b": 3.936, "c": 12.14, "beta": 118.11}, "sites": [["La", "4i", 0.0939, 0, 0.3827], ["La", "4i", 0.2809, 0, 0.8573], ["Rh", "4i", 0.4304, 0, 0.1989], ["Ga", "4i", 0.0295, 0, 0.9127], ["Ga", "4i", 0.3782, 0, 0.3891]]}}, "values": {"formation_energy_eV_per_atom": -0.77, "energy_above_hull_meV_per_atom": 51, "cohesive_energy_eV_per_atom": 4.57, "band_gap_eV": 0.0, "states_at_fermi_level_per_eV_per_atom": 0.73, "unenhanced_sommerfeld_coefficient_mJ_per_K2_per_mol_of_atoms": 1.72, "density_g_per_cm3": 6.98, "volume_Å3_per_atom": 24.76, "magnetic_order": "none", "dimensions_of_bonding": 3, "is_polar": false, "nearest_neighbours_Å": {"Ga–Ga": 2.48, "Rh–Ga": 2.55, "La–Rh": 2.9}, "neighbours": {"La1": "2 Rh at 2.90 Å, 6 Ga at 3.15 to 3.35 Å and 5 La (2 at 3.93, 2 at 3.97 and 1 at 3.98 Å)", "La2": "4 Rh (2 at 3.00, 1 at 3.65 and 1 at 3.77 Å), 7 Ga (2 at 3.28, 3 at 3.32 and 2 at 3.36 Å) and 3 La (2 at 3.93 and 1 at 3.98 Å)", "Rh": "3 Ga (2 at 2.55 and 1 at 2.64 Å) and 6 La (4 at 2.90 to 3.00 and 2 at 3.65 to 3.77 Å)", "Ga1": "1 Ga at 2.48 Å, 2 Rh at 2.55 Å and 6 La at 3.15 to 3.36 Å", "Ga2": "1 Rh at 2.64 Å, 1 Ga at 2.82 Å (Rh–Ga–Ga 106°) and 7 La at 3.24 to 3.35 Å"}, "shortest_distances_of_other_pairs_Å": {"Rh–Rh": 3.93}, "lowest_mixture_of_other_formulas": [{"formula": "La3Rh2Ga2", "space_group": "Pbcm", "share_of_atoms": 0.7, "formation_energy_eV_per_atom": -0.822, "structure_is_from": "the Materials Project"}, {"formula": "LaGa2", "space_group": "P6/mmm", "share_of_atoms": 0.3, "formation_energy_eV_per_atom": -0.819, "structure_is_from": "the Materials Project"}], "energy_above_that_mixture_meV_per_atom": 51}, "notes_on_the_results": {"notes": ["No lower state came from starting with parallel or opposed spins."]}, "run_times": {"relaxation_and_ground_state": ["The learned potential PET-MAD, first guess at the structure, which DFT may not use (10 atoms): 13 s on 4 vCPUs (AMD EPYC).", "r²SCAN single point, 4 runs (10 atoms): from 15 s (135 k-points, light settings) to 21 s (40 k-points, spin-polarised) on 4 vCPUs (AMD EPYC), summing to 73 s.", "r²SCAN single point, 9 runs: from 11 s (10 atoms, 135 k-points, spin-polarised, light settings) to 36 s (20 atoms, 90 k-points, spin-polarised, light settings) on 16 vCPUs (AMD EPYC), summing to 2.5 min.", "r²SCAN relaxation (10 atoms, 180 k-points, 6 steps): 18 s on 16 vCPUs (AMD EPYC).", "r²SCAN single point with band energies (10 atoms, 200 k-points, bands at 283 k-points): 27 s on 16 vCPUs (AMD EPYC).", "Together these used 58 vCPU-minutes."]}}